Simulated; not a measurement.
{"formula": "Cd2SeS", "space_group": "P3m1", "property": "point defect", "of": {"defect": "interstitial Se"}, "method": {"name": "HSE06 supercell at one k-point, with the atoms held where r²SCAN+rVV10 left them after a search in PBEsol, and corrected for its size", "program": "VASP 6.6.1, with our DFT code for the band gap and the permittivities, and pydefect 0.10.1 for the correction", "known_error": "This sort of defect wasn't checked systematically, but donors' levels deeper than 0.1 eV were 0.3 eV from measured ones on average, and anion vacancies' 0.5 eV."}, "notes": ["Charges from +2 to −2 were calculated, in a supercell of 48 atoms whose images lie 10.9 Å apart. There, at one mean-value k-point, away from Γ, VASP relaxed 22 defect structures with PBEsol, and then, with r²SCAN+rVV10, the best at each charge that the defect held. A relaxation stops, often at its first step in the second functional, once it is predicted to gain under 4 meV more in the first or 8 meV in the second, and that gain is counted. One that runs out of steps may have up to 50 meV left. The size correction (after Kumagai and Oba) uses a static permittivity of 9.1 to 9.6 by axis.", "Each charge's spin was chosen at a k-point that splits degenerate levels, and in PBEsol unless another came close there, so a higher one may be the true one. Only its likeliest places were calculated, so a lower one may have been missed. Only the nearest neighbours are listed, so longer bonds may be left out.", "The remaining notes are on the crystal's structure and ground state.", "The gap in r²SCAN+rVV10 is typically 20 to 30% too narrow, by our tests."], "caution": "Some of these results are doubtful; see the notes after them.", "structure": {"cell": {"a": 4.227, "c": 6.896}, "sites": [["Cd", "1a", 0, 0, 0], ["Cd", "1b", "1/3", "2/3", 0.4787], ["Se", "1a", 0, 0, 0.6162], ["S", "1b", "1/3", "2/3", 0.111]], "relaxed_in": "r²SCAN+rVV10", "starting_structure": "a calculated one from the Materials Project"}, "values": {"host_band_gap_eV": 1.73, "stable_charges": [2, 1, 0], "transition_levels": [{"charges": "+2/+1", "above_valence_band_eV": 0.33, "below_conduction_band_eV": 1.4}, {"charges": "+1/0", "above_valence_band_eV": 0.45, "below_conduction_band_eV": 1.28}]}, "ground_state": {"method": "r²SCAN+rVV10", "program": "our DFT code", "energy_above_hull_meV_per_atom": 7, "magnetic_order": "none"}, "notes_on_the_results": {"notes": ["VASP then ran HSE06 on four of the defect's structures and on the perfect cell, with the atoms held. Those are the states that were stable in r²SCAN or might become so, and the hybrid hasn't tested any other charge. The valence-band top is the perfect cell's highest level, moved by r²SCAN's step from its k-point to the true top, and the gap of 1.7 eV is HSE06's by our DFT code.", "As the Fermi level rises through the gap, the defect's charge goes from +2 to +1, then 0. (+2/+1) lies 0.33 eV above the valence-band top and 1.40 eV below the conduction-band bottom. (+1/0) lies 0.45 eV above the valence-band top and 1.28 eV below the conduction-band bottom. No negative state was found to be stable in the gap (though the crossing (0/−2) lies only 0.43 eV inside the conduction band).", "Counting from the valence-band top, the study from r²SCAN+rVV10's energies, in the same gap, has (+2/+1) at 0.13 eV; (+1/0) at 0.47 eV.", "At a charge of 0, it has 1 S at 2.21 Å and 2 Cd at 2.62 Å, and one S atom has moved 1.2 Å away from it. At a charge of +1, with one unpaired electron and 54% of the atoms' spin on one Se, it has 1 S at 2.20 Å and 1 Cd at 2.66 Å, and one S atom has moved 1.1 Å away from it. At a charge of +2, it has 1 S at 2.24 Å and 1 Se at 2.41 Å, and one Cd atom has moved 1.0 Å away from it.", "The charge +1 is stable by only 0.06 eV, which is within this method's error, so it may not be stable at all."]}, "run_times": {"this_property": ["Our DFT code, r²SCAN single point, 2 runs (4 atoms): 7 s (144 k-points) and 11 s (450 k-points) on 4 vCPUs (AMD EPYC).", "Our DFT code, r²SCAN single point with band energies, 3 runs (4 atoms): from 7 s (144 k-points, bands at 3 k-points) to 11 s (240 k-points, bands at 4 k-points) on 4 vCPUs (AMD EPYC), summing to 28 s.", "Our DFT code, HSE06 single point (4 atoms, 196 k-points): 14 s on 16 vCPUs (AMD EPYC).", "Our DFT code, r²SCAN DFPT Γ-point phonons, permittivity and Born charges with their ground state (4 atoms, 243 k-points, further k-points of its own for the field's response): 39 s on 16 vCPUs (AMD EPYC).", "pydefect, finite-size charge corrections, 21 runs: 2 to 4 s each on 4 vCPUs, summing to 65 s.", "Its runs, timed or not, include those on the perfect crystal, and the semilocal search for the defect's structures."]}}